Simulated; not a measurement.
{"formula": "BiOI", "space_group": "P4/nmm", "property": "the optical frequencies, with the atoms that move in each", "method": {"name": "lattice dynamics at Γ, starting from the crystal as relaxed in RPBE", "program": "our DFT code", "run_in": "RPBE", "as_run": ["Our DFT code calculated the vibrations at Γ by perturbation theory in RPBE, for the relaxed crystal."], "in_general": "The harmonic frequencies at the zone centre of the primitive cell are calculated in the ground state's own method and magnetic order, for a metal or an insulator. They leave out the longitudinal shift, anharmonicity and the rest of the zone, so they can't show that a crystal is stable. Against 15 or more crystals' measurements, r²SCAN's and HSE06's highest frequency was typically 2 or 3% off, more if soft. Our DFT code gives the force constants, or VASP the forces on displaced atoms, from which our own scripts take them. The scripts impose the crystal's symmetry and the acoustic sum rule, and find the modes."}, "notes": ["Our DFT code calculated the vibrations at Γ by perturbation theory in RPBE, for the relaxed crystal."], "caution": "Some of these results are doubtful; see the notes after them.", "values": {"lowest_optical_vibration_at_Γ_in_cm⁻¹": 23, "highest_vibration_at_Γ_without_the_longitudinal_shift_in_cm⁻¹": 433}, "structure": {"origin_choice": 2, "cell": {"a": 4.072, "c": 11.505}, "sites": [["Bi", "2c", 0.25, 0.25, 0.1079], ["O", "2a", 0.75, 0.25, 0], ["I", "2c", 0.25, 0.25, 0.7261]], "relaxed_in": "RPBE", "starting_structure": "a measured one from the Crystallography Open Database"}, "notes_on_the_results": {"notes": ["Optical vibrations at Γ in cm⁻¹, each with the element that has the largest share of its kinetic energy: 23 (×2, 61% I), 28 (×2, 67% I), 55 (×2, 67% Bi), 74 (94% I), 94 (64% I), 143 (94% Bi), 216 (×2, 95% O), 330 (100% O), 369 (×2, 100% O), 433 (94% O). In a polar crystal these are the transverse frequencies.", "Each element's frequency in cm⁻¹, if one of its atoms moved in every primitive cell, all in step, with the other atoms held, as a root mean square over sites and directions: Bi 82, O 328 and I 56. The root mean square of all the frequencies at Γ, with the three acoustic ones as zero, is 198 cm⁻¹."], "on_the_method": {"caveats": ["Its layers, chains or molecules are all but unbound in this functional, so its volume probably depends on where the relaxation stopped."]}}, "run_times": {"this_calculation": ["Our DFT code, RPBE DFPT Γ-point phonons with their ground state (6 atoms, 100 k-points): 64 s on 4 vCPUs (Intel Xeon)."]}}